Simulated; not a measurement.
{"material": "amorphous Zn₃₉In₃₇Hf₂₄ oxide", "family": "amorphous oxide semiconductors", "design": {"base": "In", "second": "Zn", "second_percent": 39, "third": "Hf", "third_percent": 24, "fourth": null, "fourth_percent": 0}, "nominal_atomic_percent": {"Hf": 9.9, "In": 15.26, "O": 58.76, "Zn": 16.08}, "method": "One cell of this glass, which learned potentials quenched from the melt and DFT then relaxed. One cell's values scatter about the glass's. Springs kept the hot anions from pairing. So fast a quench leaves more disorder than a real glass has, and the composition may really crystallise or unmix. VASP then calculated the cells in r²SCAN+rVV10 at one k-point, without spin. A cell counts as relaxed if no force is over 0.15 eV/Å. A learned potential proposes how the ions follow a strain or a field, and directions in which it slides are pinned. That can leave one cell's modulus a fifth too high. The moduli are Voigt's averages, an upper bound. Neighbours are counted within 1.32 times the cation's usual distance to its three nearest anions, and their means are over the cations. The mean bond length averages each kind of bond's median. The formation energy is from the elements' crystals and molecules, whose runs had their own cutoff and k-meshes, with no correction. The electrons' responses are plain r²SCAN's. ε∞ is from our DFT code, by perturbation theory on a 3×3×3 mesh, with the cells as VASP had relaxed them. The ions' part of κ is VASP's, with Born charges from a finite field at one k-point. The spectrum is VASP's, of independent electrons on a 3×3×3 mesh, with the empty bands raised by HSE06's shift. Tauc's line is fitted where α is 30,000 to 200,000 per cm, and no gap is given where it ends well below the cells' lowest transitions. The index is at 633 nm, from our DFT code's ε∞, with that spectrum's dispersion.", "check_against_measurements": {"summary": "Against measurements on dense films and bulk glasses of oxides and oxynitrides, this method's mean error, and its root-mean-square error in a change, were: density 1% low and 5% (45 cases); Young's modulus 18% low and 21% (29 cases); index 1% high and 3% (34 cases); dielectric constant κ 3% low and 37% (76 cases); Tauc gap 13% low and 23% (31 cases, and 1 with no value). Over amorphous materials of all sorts, they were 1% high and 2% for 50 bond lengths, and 1% high and 13% for 53 coordination numbers. No formation energy or thermal conductivity was compared. Those cases had ε∞ from VASP's finite field at one k-point, so the index and κ with our DFT code's ε∞ haven't been compared with measurements.", "properties": {"density": {"bar": "met", "least_change_taken_as_resolved": "12%"}, "Young's modulus": {"bar": "missed, with an error in a change of 21% (23% among films), against a bar of 11% and 64% for predicting no change", "least_change_taken_as_resolved": "26%"}, "refractive index": {"bar": "missed, with an error in a change of 4.1% among films, against a bar of 3.5% and 19% for predicting no change", "least_change_taken_as_resolved": "7%"}, "dielectric constant κ": {"bar": "missed, with an error in a change of 37% (45% among films), against a bar of 15% and 90% for predicting no change", "least_change_taken_as_resolved": "57%"}, "mean bond length": {"bar": "missed, with an error in a change of 2.7% among films, against a bar of 2% and 22% for predicting no change", "least_change_taken_as_resolved": "4%"}, "mean coordination number": {"bar": "missed, with an error in a change of 13% (15% among films), against a bar of 10% and 69% for predicting no change", "least_change_taken_as_resolved": "17%"}}}, "atoms_in_the_cell": {"Hf": 10, "In": 14, "O": 57, "Zn": 16}, "density_g_per_cm3": 7.042, "youngs_modulus_gpa": 103.552, "mean_coordination": 5.2, "mean_bond_length_angstrom": 2.084, "formation_energy_ev_per_atom": -2.264, "static_dielectric_constant": 16.258, "refractive_index": 2.089, "bulk_modulus_gpa": 96.988, "shear_modulus_gpa": 39.163, "electronic_dielectric_constant": 4.19, "hse06_gap_between_levels_at_gamma_ev": 3.007, "failures": [], "structure_from_the_learned_potential": {"cubic_cell_side_angstrom": 10.819, "positions_angstrom": {"Hf": [[1.725, 5.247, 2.24], [4.666, 0.626, 2.969], [8.446, 4.137, 9.983], [5.7, 8.132, 3.532], [8.329, 9.489, 9.45], [1.801, 7.037, 7.592], [0.031, 6.728, 10.754], [1.823, 2.579, 4.813], [8.664, 5.866, 2.342], [2.556, 9.694, 5.64]], "In": [[2.805, 1.128, 7.985], [5.544, 4.044, 1.227], [10.807, 8.338, 2.878], [1.364, 0.412, 2.404], [0.074, 1.497, 10.079], [6.397, 0.042, 6.111], [7.581, 2.854, 6.927], [2.765, 4.146, 9.532], [8.522, 10.216, 2.181], [10.482, 5.326, 5.024], [3.557, 6.721, 0.394], [5.244, 9.131, 8.529], [10.201, 2.852, 2.278], [5.624, 9.432, 0.589]], "O": [[9.225, 4.271, 3.57], [8.118, 1.449, 5.481], [9.604, 7.964, 9.274], [10.581, 10.052, 1.653], [4.116, 10.2, 7.055], [3.242, 10.37, 1.581], [3.446, 3.936, 5.242], [9.327, 2.625, 0.229], [6.098, 4.267, 6.309], [2.943, 1.413, 3.514], [7.562, 5.443, 8.685], [1.88, 5.42, 0.034], [9.865, 10.762, 9.155], [1.627, 7.427, 1.599], [7.668, 10.559, 0.268], [7.611, 5.16, 0.757], [9.497, 7.51, 1.25], [7.345, 7.212, 3.092], [2.973, 5.384, 7.834], [0.439, 3.572, 5.9], [3.945, 8.432, 10.089], [1.179, 9.0, 6.977], [1.256, 3.615, 3.187], [3.992, 2.738, 8.57], [0.231, 6.002, 7.039], [10.571, 5.227, 1.488], [1.742, 0.066, 9.402], [5.682, 1.237, 4.526], [9.779, 6.911, 3.903], [0.209, 1.43, 3.929], [9.097, 3.178, 8.211], [1.346, 7.675, 9.423], [4.099, 9.512, 4.143], [1.261, 2.783, 8.823], [9.136, 9.599, 4.109], [0.95, 1.932, 1.066], [10.135, 5.287, 9.574], [6.511, 4.043, 3.104], [4.61, 7.867, 1.831], [3.709, 5.048, 2.044], [1.498, 9.449, 3.879], [5.505, 7.126, 7.846], [4.946, 6.479, 4.538], [6.278, 9.944, 2.515], [4.921, 10.818, 9.91], [4.774, 5.203, 10.354], [8.423, 1.499, 2.526], [6.688, 2.964, 10.295], [5.449, 1.869, 1.627], [1.481, 6.158, 4.042], [8.499, 6.525, 6.223], [2.081, 0.896, 6.078], [7.199, 9.787, 7.876], [6.155, 1.543, 7.517], [3.065, 7.652, 6.072], [6.74, 8.211, 10.143], [6.461, 8.851, 5.342]], "Zn": [[9.597, 0.56, 4.729], [4.286, 4.031, 7.056], [5.301, 4.482, 4.444], [6.212, 6.382, 9.687], [3.031, 10.127, 10.518], [8.376, 7.971, 4.954], [5.599, 1.723, 9.328], [7.219, 2.359, 3.806], [2.902, 8.689, 2.602], [3.097, 5.917, 4.925], [6.833, 5.953, 6.927], [5.009, 7.683, 6.132], [0.467, 9.456, 8.731], [9.301, 6.509, 8.006], [7.423, 1.683, 0.782], [0.048, 3.897, 7.758]]}}, "structure_relaxed_by_dft": {"cubic_cell_side_angstrom": 10.806, "positions_angstrom": {"Hf": [[1.723, 5.244, 2.24], [4.679, 0.619, 2.966], [8.446, 4.13, 9.976], [5.683, 8.109, 3.523], [8.308, 9.472, 9.447], [1.802, 7.043, 7.599], [0.026, 6.743, 10.757], [1.83, 2.577, 4.817], [8.636, 5.838, 2.35], [2.539, 9.692, 5.633]], "In": [[2.828, 1.122, 7.981], [5.534, 4.037, 1.211], [10.791, 8.328, 2.892], [1.38, 0.407, 2.393], [0.078, 1.5, 10.068], [6.424, 0.051, 6.091], [7.565, 2.871, 6.935], [2.758, 4.141, 9.525], [8.511, 10.176, 2.165], [10.441, 5.327, 5.044], [3.544, 6.715, 0.377], [5.236, 9.122, 8.502], [10.204, 2.835, 2.282], [5.598, 9.43, 0.585]], "O": [[9.196, 4.239, 3.577], [8.124, 1.465, 5.495], [9.589, 7.947, 9.28], [10.579, 10.039, 1.639], [4.09, 10.192, 7.044], [3.276, 10.338, 1.576], [3.442, 3.933, 5.235], [9.325, 2.627, 0.248], [6.096, 4.263, 6.271], [2.95, 1.391, 3.531], [7.55, 5.414, 8.658], [1.868, 5.413, 0.043], [9.838, 10.751, 9.17], [1.614, 7.417, 1.599], [7.65, 10.549, 0.265], [7.584, 5.175, 0.739], [9.459, 7.52, 1.258], [7.33, 7.196, 3.088], [2.981, 5.392, 7.832], [0.434, 3.572, 5.887], [3.929, 8.412, 10.048], [1.156, 8.986, 6.963], [1.265, 3.606, 3.182], [3.993, 2.747, 8.563], [0.242, 5.985, 7.059], [10.544, 5.239, 1.509], [1.733, 0.07, 9.383], [5.699, 1.251, 4.51], [9.755, 6.891, 3.89], [0.225, 1.429, 3.909], [9.093, 3.157, 8.218], [1.346, 7.676, 9.43], [4.099, 9.49, 4.15], [1.264, 2.78, 8.817], [9.124, 9.581, 4.098], [0.979, 1.931, 1.057], [10.127, 5.285, 9.591], [6.517, 4.063, 3.08], [4.599, 7.845, 1.817], [3.712, 5.022, 2.039], [1.495, 9.445, 3.87], [5.517, 7.124, 7.82], [4.915, 6.471, 4.523], [6.262, 9.926, 2.513], [4.9, 10.804, 9.881], [4.755, 5.192, 10.33], [8.426, 1.471, 2.534], [6.686, 2.967, 10.276], [5.443, 1.868, 1.613], [1.463, 6.157, 4.038], [8.52, 6.476, 6.199], [2.064, 0.899, 6.082], [7.196, 9.775, 7.857], [6.138, 1.548, 7.498], [3.053, 7.652, 6.071], [6.726, 8.2, 10.14], [6.47, 8.839, 5.326]], "Zn": [[9.579, 0.575, 4.691], [4.3, 4.042, 7.052], [5.263, 4.465, 4.403], [6.209, 6.367, 9.671], [3.006, 10.098, 10.502], [8.36, 7.955, 4.95], [5.601, 1.716, 9.321], [7.251, 2.392, 3.807], [2.903, 8.66, 2.612], [3.068, 5.919, 4.953], [6.831, 5.949, 6.899], [4.996, 7.686, 6.113], [0.451, 9.459, 8.713], [9.29, 6.497, 8.007], [7.42, 1.685, 0.789], [0.058, 3.902, 7.757]]}}, "run_times": ["r²SCAN response to a field in our DFT code, 4 runs (97 to 104 atoms): 34 to 41 s each on one H100."]}